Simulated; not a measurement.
{"formula": "Cu2Ga2Te3S", "space_group": "C2", "property": "point defect", "of": {"defect": "Si on Ga's site"}, "method": {"name": "HSE06 supercell at one k-point, with the atoms held where r²SCAN+rVV10 left them after a search in PBEsol, and corrected for its size", "program": "VASP 6.6.1, with our DFT code for the band gap and the permittivities, and pydefect 0.10.1 for the correction", "known_error": "Twenty donors' levels were 0.13 eV from measured ones on average, but the eight deeper than 0.1 eV were 0.3 off and the worst 1.2."}, "notes": ["Charges from +1 to −1 were calculated, in a supercell of 48 atoms whose images lie 10.9 Å apart. There, at one mean-value k-point, away from Γ, VASP relaxed eleven defect structures with PBEsol, and then, with r²SCAN+rVV10, the best at each charge that the defect held. A relaxation stops, often at its first step in the second functional, once it is predicted to gain under 4 meV more in the first or 8 meV in the second, and that gain is counted. One that runs out of steps may have up to 50 meV left. The size correction (after Kumagai and Oba) uses a static permittivity of 12.4 to 13.4 by axis.", "Only the nearest neighbours are listed, so longer bonds may be left out.", "The remaining notes are on the crystal's structure and ground state.", "r²SCAN+rVV10 puts Cu's and Ag's filled d levels too high, so such a compound's gap is typically 0.6 to 1.1 eV too narrow, and can close."], "structure": {"cell": {"a": 12.885, "b": 5.837, "c": 5.816, "beta": 116.17}, "sites": [["Cu", "4c", 0.113, 0, 0.8357], ["Ga", "4c", 0.1194, 0.4545, 0.3866], ["Te", "2a", 0, 0.7312, 0], ["Te", "4c", 0.2495, 0.7221, 0.7656], ["S", "2b", 0, 0.2252, 0.5]], "relaxed_in": "r²SCAN+rVV10", "starting_structure": "a calculated one, made by putting other elements into a structure from the Materials Project or the Crystallography Open Database and relaxing it with the learned potential PET-OMat"}, "values": {"host_band_gap_eV": 1.48, "stable_charges": [1, -1], "further_charges_may_be_stable": true, "transition_levels": [{"charges": "+1/-1", "above_valence_band_eV": 1.3, "below_conduction_band_eV": 0.18}]}, "ground_state": {"method": "r²SCAN+rVV10", "program": "our DFT code", "energy_above_hull_meV_per_atom": 29, "magnetic_order": "none"}, "notes_on_the_results": {"notes": ["VASP then ran HSE06 on three of the defect's structures and on the perfect cell, with the atoms held. Those are the states that were stable in r²SCAN or might become so, and the hybrid hasn't tested any other charge. The valence-band top is the perfect cell's highest level, moved by r²SCAN's step from its k-point to the true top, and the gap of 1.5 eV is HSE06's by our DFT code. These values leave out spin–orbit coupling, which narrows the ground state's gap by 0.09 eV.", "As the Fermi level rises through the gap, the defect's charge goes from +1 to −1. (+1/−1) lies 1.30 eV above the valence-band top and 0.18 eV below the conduction-band bottom. It takes more than one electron at once, but there the charge 0 lies 0.01 eV higher, so near that a negative U isn't shown.", "Counting from the valence-band top, the study from r²SCAN+rVV10's energies, in the same gap, has (+1/0) at 1.26 eV; (0/−1) at 1.29 eV.", "At a charge of +1, it has 1 S at 2.20 Å and 3 Te at 2.56 Å, where Ga had 1 S at 2.34 Å and 3 Te at 2.61 to 2.64 Å. At a charge of −1, it has 1 S at 2.43 Å and 3 Te at 2.74 to 2.84 Å, where Ga had 1 S at 2.34 Å and 3 Te at 2.61 to 2.64 Å, and lies 0.5 Å off the site."]}, "run_times": {"this_property": ["Our DFT code, r²SCAN single point, 2 runs (8 atoms): 10 s (48 k-points) and 20 s (200 k-points) on 4 vCPUs (AMD EPYC).", "Our DFT code, r²SCAN single point with band energies, 2 runs (8 atoms): 8 s (5×5×5 k-mesh, bands at 4 k-points) and 17 s (135 k-points, bands at 179 k-points) on 16 vCPUs.", "Our DFT code, r²SCAN single point with band energies (8 atoms, 135 k-points, bands at 5 k-points): 18 s on 4 vCPUs (AMD EPYC).", "Our DFT code, HSE06 single point with band energies (8 atoms, 75 k-points, bands at 2 k-points): 91 s on 16 vCPUs (AMD EPYC).", "Our DFT code, r²SCAN DFPT Γ-point phonons, permittivity and Born charges with their ground state (8 atoms, 135 k-points, 320-point k-mesh for the density and further k-points of its own for the field's response): 5.6 min on 4 vCPUs (AMD EPYC 9R45).", "pydefect, finite-size charge corrections, 13 runs: 2 s each on 4 vCPUs, summing to 26 s.", "Its runs, timed or not, include those on the perfect crystal, and the semilocal search for the defect's structures."]}}